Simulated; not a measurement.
{"film": "amorphous In–Ga–Zn oxide (In:Ga:Zn = 2:1:3)", "defect": "an oxygen vacancy", "method": "Plane-wave PAW DFT in VASP 6.6.1, with the potentials In_d, Ga_d_GW, Zn, O and H, at 450 eV, in a periodic amorphous cell of about 72 metal atoms, made self-consistent at the one k-point (¼, ¼, ¼). Each run begins with a rough one in PBEsol, which in a charged cell gives a BRMIX warning, as it starts from neutral atoms. Every run is a single point at a structure that r²SCAN relaxed in our DFT code, in a cell that a learned potential had quenched. A defect's structure is a minimum from a search about one site. It needn't be the lowest there, nor its charge the stable one. The cell has one defect for about 100 O, and a uniform background cancels any charge. Its O are matched to the perfect film's by the least movement, which also names any vacant site, and a distance from the defect is from the nearest of that site and its H. r²SCAN and LAK are meta-GGAs, and HSE06 is a screened hybrid. A quadrupole coupling, as NMR sees it, is C_Q = eQV_zz/h, where V_zz is the largest principal value in size of the electric field gradient at the nucleus, with the atoms at rest and no spin. η is that tensor's asymmetry, from 0 to 1, and near 1 the sign of C_Q means little. Q is 2.85783 for ²H, −25.58 for ¹⁷O, 772 for ¹¹⁵In, 107 for ⁷¹Ga and 122 for ⁶⁷Zn, in mb (Pyykkö, Mol. Phys. 116, 1328, 2018), the last good to 8%. The cores are frozen, so their polarisation is left out. The atoms described are any H, any hydroxyl's O, the nearest metal to any H on metal and, where electrons are trapped, the nearby metal or pair of metals whose spheres gain most s electrons in r²SCAN. Beside an H, those must also match the metals that hold the electrons in our DFT code. If that leaves no O or no metal, the most changed one is added, which is that within 4 Å whose 1s level the defect moves most, up or down. In, Ga and Zn count as bonded to O within 2.65, 2.35 and 2.5 Å, and to H within 2.45, 2.2 and 2.25, and H to O within 1.3.", "film's_making": "The film is modelled by 7 cubic, periodic and stoichiometric cells of 162 atoms, with no surface and no hydrogen of their own. A learned potential cooled each from a melt, at 10 K/ps from 1,900 to 700 K, at no pressure. 3 more of this film's cells were dropped for beginning to crystallise. r²SCAN relaxed the cells to zero pressure, though a cube keeps a shear stress of about 1 GPa, and aged them: it put a vacancy (neutral, and +2) or a proton at each O, or a hydride beside each metal atom, relaxed, undid that and relaxed again, and kept any form that was over 0.04 eV lower with no O–O or metal–metal bond. A wider search can still find lower ones. A sputtered or ALD film isn't made so, and its structure may differ.", "known_errors": "Against PySCF's r²SCAN with all electrons in 11 small molecules, the gradients at In, Ga and Zn were on average 10 to 12% too small with the usual potentials, and 2 to 4% with semicore ones, which free the next s and p shells. With either they were about 4% too small at O, and 3% too large at H. In four cells of amorphous InGaZnO₄, semicore potentials raised In's by 10%, Ga's by 9% and Zn's by 4%. No value here is corrected for that. In five defects' cells with the usual potentials, a cutoff of 600 eV or four k-points moved an element's in r²SCAN by under 1% on average. No larger cell was tried, and no second code has repeated a film.", "lab_check": "Against seven measured couplings of Zn, Ga and O in crystalline oxides and hydroxides, r²SCAN's median miss was 20%, which misses our bar of 15%, LAK's 20% and HSE06's 18%. r²SCAN's were 20 to 26% too small at three Ga, 43% at the one Zn, and up to 17% too large at three O. With semicore potentials, which we tried afterwards, its median miss was 18%. We found none at In or H, or in a film.", "series": "Quadrupole couplings: oxygen vacancies in amorphous In–Ga–Zn oxide (In:Ga:Zn = 2:1:3)", "cell": {"name": "cell 3, site 74", "atoms_with_no_defect": "In24 Ga12 Zn36 O90", "side_Å": 12.69, "film's_density_g/cm³": 6.06}, "charge": "+2", "metals_about_the_vacant_site_in_the_perfect_film": "GaZn3", "atoms_within_4_Å_of_the_defect_or_described_below,_by_their_numbers_in_this_cell,_xyz_in_Å": "the vacant site: 0.00 0.00 0.00; O 117: 1.07 -1.28 0.77; Zn 54: 0.41 1.10 -1.86; Ga 26: 0.59 -1.97 -0.90; Zn 69: 1.78 0.50 1.28; O 73: 1.24 -0.67 -2.08; Zn 61: -2.28 0.98 0.69; O 137: -1.26 -2.07 -0.86; O 128: -1.11 1.98 1.67; O 155: 1.36 2.49 -1.10; O 152: -1.19 0.93 -2.75; Ga 29: 0.60 -1.89 2.48; Ga 24: -2.13 -2.28 0.77; O 94: -3.05 -0.72 1.15; O 143: 3.31 0.57 0.08; O 151: 0.95 -0.19 3.24; O 139: 1.67 2.28 1.97; In 14: 0.50 3.45 0.68; Zn 59: -0.50 1.11 3.39; O 160: -1.03 -2.67 2.23; In 9: 3.32 -0.49 -1.75; O 95: -3.68 1.36 -0.50; Zn 52: -2.95 1.35 -2.29", "about_this_form": ["A wider search in r²SCAN has since found a lower form at this site and charge.", "The film doesn't go back once this defect is undone, so its changes include a lasting rearrangement."], "nuclei": [{"nucleus": "¹⁷O of atom 128", "is": "the most changed O within 4 Å", "neighbours_(and_how_many_O_each_metal_has)": "Zn at 1.83 Å (3 O), Zn at 1.96 Å (4 O), Zn at 2.02 Å (4 O), In at 2.40 Å (6 O)", "from_the_defect_Å": 2.82, "in_the_perfect_film": "Zn at 1.95 Å (4 O), Zn at 1.96 Å (4 O), Zn at 1.96 Å (4 O), In at 2.39 Å (6 O)", "moved_from_there_Å": 0.14, "in_the_perfect_film_in_r²SCAN": {"C_Q_MHz": -2.29, "η": 0.61}, "C_Q_MHz": {"r²SCAN": 1.78, "LAK": 1.67, "HSE06": 1.8}, "η": {"r²SCAN": 0.16, "LAK": 0.19, "HSE06": 0.15}}, {"nucleus": "⁶⁷Zn of atom 54", "is": "the most changed metal within 4 Å", "neighbours": "O at 1.84, 1.85 and 1.96 Å; nearest metal In at 3.03 Å", "from_the_defect_Å": 2.2, "in_the_perfect_film": "O at 1.90, 1.92, 2.00 and 2.04 Å; nearest metal Ga at 2.98 Å", "moved_from_there_Å": 0.21, "in_the_perfect_film_in_r²SCAN": {"C_Q_MHz": 22.5, "η": 0.57}, "C_Q_MHz": {"r²SCAN": 58.3, "LAK": 59.2, "HSE06": 58.8}, "η": {"r²SCAN": 0.41, "LAK": 0.4, "HSE06": 0.46}}], "other_atoms_within_4_Å": {"columns": "the atom (and its neighbours), its distance from the defect in Å, C_Q in MHz in the perfect film in r²SCAN, the same here in r²SCAN, LAK and HSE06, and η here in r²SCAN", "rows": ["O 117 (Ga2Zn) 1.84 -4.29 4.45 4.13 4.65 0.54", "Ga 26 (4 O, was 5 O) 2.24 -5.7 9.1 9.1 9.4 0.69", "Zn 69 (4 O) 2.24 22.0 47.8 48.7 48.0 0.31", "O 73 (InGaZn, was In2GaZn) 2.51 2.95 -3.12 -2.99 -3.22 0.86", "Zn 61 (3 O, was 4 O) 2.57 30.4 54.8 55.5 55.8 0.47", "O 137 (Ga2Zn) 2.57 5.81 5.42 4.99 5.65 0.45", "O 155 (In2Zn2) 3.04 1.69 2.81 2.73 2.88 0.48", "O 152 (InZn2) 3.14 3.76 4.38 4.09 4.55 0.39", "Ga 29 (4 O) 3.18 13.5 21.1 21.0 22.0 0.58", "Ga 24 (4 O) 3.21 -11.7 -8.9 -8.9 -9.3 0.90", "O 94 (InGaZn2) 3.34 -2.05 -1.73 -1.54 -1.92 0.76", "O 143 (InZn3) 3.36 -1.65 -1.90 -1.73 -2.06 0.36", "O 151 (InGaZn2) 3.38 -2.53 2.84 -2.65 3.01 0.96", "O 139 (In2Zn) 3.44 4.32 4.95 4.68 5.18 0.21", "In 14 (6 O) 3.55 -199 196 193 207 0.66", "Zn 59 (4 O) 3.60 19.2 17.1 17.3 17.4 0.86", "O 160 (Ga2Zn) 3.63 4.88 4.80 4.45 5.00 0.69", "In 9 (5 O) 3.78 -139 -154 -153 -164 0.53", "O 95 (InZn3, was InZn4) 3.96 -1.75 1.96 1.74 2.10 0.15", "Zn 52 (4 O) 3.97 25.1 23.1 23.8 23.7 0.72"]}, "run_times": ["r²SCAN ground state, with core levels and field gradients, in VASP, 2 runs (161 to 162 atoms): 559 to 637 s each on 16 vCPUs (Intel Xeon).", "LAK ground state, with core levels and field gradients, in VASP (161 atoms): 1,076 s on 16 vCPUs (Intel Xeon).", "HSE06 ground state, with core levels and field gradients, in VASP (161 atoms): 4,047 s on 16 vCPUs (AMD EPYC)."]}